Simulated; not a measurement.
{"formula": "CsTbCdSe3", "space_group": "Cmcm", "property": "relaxed structure and ground state", "method": {"name": "rev-vdW-DF2", "program": "VASP 6.6.1", "in_general": "The crystal is relaxed with density functional theory in VASP, a plane-wave PAW code, using rev-vdW-DF2, a nonlocal van der Waals functional, with spin. DFT starts from a learned potential's guess (PET-MAD or PET-OMat) where that lies near the starting structure, and from the starting structure too where the guess goes far. A few collinear magnetic orders are tried wherever a moment survives, and the relaxation keeps the starting symmetry unless such an order lowers it. All this is at 0 K, for perfectly ordered crystals, without zero-point energy, spin–orbit coupling or a Hubbard U. VASP gives the energies, forces and stresses, and our own optimiser moves the atoms and the cell, with the stress corrected for the finite cutoff.", "caveats": ["Holding 4f in the core can leave false steps in formation energy against La and Lu, which keep it in the valence. We haven't measured them in rev-vdW-DF2. A frozen 4f shell overstates the lanthanides' contraction. In our r²SCAN tests against measured cells, insulators' volumes were typically 2% too large with Pr or Nd and 1 to 2% too small with Dy to Tm, against 0.5% too large with Y, La or Lu.", "Our PAW files hold the 4f electrons of Tb in the core, as those of a trivalent ion, so its 4f moments and levels are left out unless a method treats that shell by name."]}, "notes": ["Tb is calculated as trivalent, with its 4f electrons held in the core, so their moment and levels are left out.", "Holding 4f in the core can leave false steps in formation energy against La and Lu, which keep it in the valence. We haven't measured them in rev-vdW-DF2. A frozen 4f shell overstates the lanthanides' contraction. In our r²SCAN tests against measured cells, insulators' volumes were typically 2% too large with Pr or Nd and 1 to 2% too small with Dy to Tm, against 0.5% too large with Y, La or Lu."], "values": {"volume_Å3_per_atom": 31.16, "density_g_per_cm3": 5.69, "formation_energy_eV_per_atom": -1.393, "band_gap_eV": 1.99, "least_direct_gap_eV": 1.99, "magnetic_order_without_4f_moments": "none"}, "structure": {"cell": {"a": 4.26, "b": 15.843, "c": 11.083}, "sites": [["Cs", "4c", 0, 0.2559, 0.25], ["Tb", "4a", 0, 0, 0], ["Cd", "4c", 0, 0.5419, 0.25], ["Se", "4c", 0, 0.9384, 0.25], ["Se", "8f", 0, 0.3781, 0.5441]], "relaxed_in": "rev-vdW-DF2", "starting_structure": "a measured one from the Crystallography Open Database", "before_relaxation": {"space_group": "Cmcm", "cell": {"a": 4.261, "b": 15.832, "c": 11.11}, "sites": [["Cs", "4c", 0, 0.2574, 0.25], ["Tb", "4a", 0, 0, 0], ["Cd", "4c", 0, 0.5416, 0.25], ["Se", "4c", 0, 0.9402, 0.25], ["Se", "8f", 0, 0.3793, 0.546]]}}, "measured": ["Measured at 153 K: a = 4.261 Å, b = 15.832 Å and c = 11.110 Å (Mitchell et al., Inorganic Chemistry, 2003; COD 4313793). The relaxed volume is 0.2% smaller. In the measured cell, the relaxed fractional coordinates put every atom within 0.03 Å of its measured place."], "notes_on_the_results": {"notes": ["Relaxed CsTbCdSe₃: space group Cmcm, 12 atoms in the primitive cell, 31.16 Å³ per atom, 5.69 g/cm³", "Neighbours: Cs has 8 Se (2 at 3.59, 4 at 3.77 and 2 at 3.79 Å). Tb has 6 Se (4 at 2.92 and 2 at 2.94 Å) [TbSe₆ octahedron, angles 86 to 94°]. Cd has 4 Se (2 at 2.61 and 2 at 2.69 Å) [CdSe₄ tetrahedron, angles 105 to 122°]. Se1 has 2 Cd at 2.69 Å, 2 Tb at 2.94 Å and 2 Cs at 3.59 Å. Se2 has 1 Cd at 2.61 Å, 2 Tb at 2.92 Å and 3 Cs (2 at 3.77 and 1 at 3.79 Å). The shortest Tb–Cd distance is 3.56 Å.", "Formation energy: −1.393 eV per atom, from bcc Cs (space group Im-3m), hcp Tb (space group P6_3/mmc), hcp Cd (space group P6_3/mmc) and trigonal Se (space group P3_121).", "Magnetism: no moments survive from a start with parallel spins. Tb's 4f moment is left out, since its 4f electrons are held in the core.", "Band gap (rev-vdW-DF2): 1.99 eV, direct, at Γ."]}, "run_times": {"this_calculation": ["VASP, rev-vdW-DF2 single point, 2 runs (12 atoms): 78 s (20 k-points, spin-polarised, light settings) and 1.8 min (81 k-points) on 16 vCPUs (AMD EPYC).", "The learned potential PET-OMat, finite-difference Hessian to precondition DFT's relaxation (12 atoms): 11 s on 4 vCPUs (AMD EPYC).", "VASP, rev-vdW-DF2 relaxation (12 atoms, 20 k-points, 4 steps): 2.9 min on 16 vCPUs (Intel Xeon).", "VASP, rev-vdW-DF2 single point with band energies (12 atoms, 24 k-points, bands at 53 k-points): 2.5 min on 16 vCPUs (AMD EPYC).", "Together these used 2.3 vCPU-hours."]}}